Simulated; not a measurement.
{"formula": "Ta4Cr3", "space_group": "P6/mmm", "property": "optical response and colour of a metal", "method": {"name": "r²SCAN", "program": "dft", "known_error": "In our tests on 21 metals, its reflectance near 633 nm missed the measured one by 4 percentage points in the median, but by 19 to 28 in copper, TiN and AuAl₂, and in an earlier test by 38 in VN."}, "notes": ["The spectrum is that of independent particles, without local fields or spin–orbit coupling. The free electrons' damping isn't calculated, but taken as 0.1 eV. The transitions between bands are smeared by 0.1 eV, and their lifetimes, which would smooth peaks and dips, are left out.", "A reflectance is a flat surface's at normal incidence, and the colour is that of its mirror reflection in daylight. They and ε are means over polarisations. The film is free-standing and has that mean ε, and the sunlight is AM1.5G. The sphere is far smaller than the wavelength, and a value for a range is a mean over photon energy.", "These are the figures of the magnetic order that is given, and can change much with that order. The plasma energy and colour can be far off if the moments are false. Its magnetic order, with its orbitals, has less symmetry than the structure, and so adds to any difference between polarisations. Domains, or warmth, would average that part out.", "The lowest plasmon is taken as the first energy at which ε₁ rises through zero with an ε₂ under 2, or under 5 if that zero is sharp. The strongest peak of energy loss can lie far higher. Over 8 eV ε₁ often grazes zero, so the plasmon can be many eV wide, and another zero could have counted. Its energy hasn't been tested against measurement.", "The remaining notes are on the crystal's structure and ground state.", "r²SCAN puts the magnetic metals Cr, Fe and Co too low in energy beside many of their compounds, so one that has been made can seem unstable, most of all where that element is among its competing phases.", "r²SCAN can give a metal moments that are too large, or that the real one lacks, and can choose the wrong order."], "values": {"unscreened_plasma_energy_of_free_electrons_eV": 3.78, "least_unscreened_plasma_energy_over_polarisations_eV": 3.62, "polarisation_of_plasmon_and_onset": "none, as they are those of the mean ε", "lowest_plasmon_eV": 22.58, "interband_onset_eV": null, "reflectance_percent": {"450 nm": 62, "550 nm": 62, "633 nm": 61, "650 nm": 61}, "permittivity_at_633_nm": {"ε1": 4.2, "ε2": 36}, "interband_ε2": {"0.5 eV": 54, "0.75 eV": 47, "1 eV": 53, "1.25 eV": 48, "1.5 eV": 39, "2 eV": 36, "3 eV": 21, "5 eV": 9.2}, "colour_CIELAB": {"L*": 83, "a*": 0, "b*": 0, "C*": 0}, "sunlight_absorbed_by_an_opaque_piece_percent": 37, "daylight_through_a_10_nm_film_percent": 12, "width_of_hyperbolic_range_eV": 0.0, "absorption_of_a_small_sphere_in_water_um2_per_um3": {"400 to 700 nm": 9.2, "700 to 1350 nm": 3.1}, "mean_interband_ε2_from_800_to_2500_nm": 48}, "structure": {"cell": {"a": 4.893, "c": 5.215}, "sites": [["Ta", "2c", "1/3", "2/3", 0], ["Ta", "2e", 0, 0, 0.2477], ["Cr", "3g", 0.5, 0, 0.5]], "relaxed_in": "r²SCAN", "starting_structure": "a calculated one from the Alexandria database"}, "ground_state": {"method": "r²SCAN", "program": "dft", "energy_above_hull_meV_per_atom": 71, "magnetic_order": "ferrimagnetic", "kind_of_order_is_decided_in_this_method": false}, "notes_on_the_results": {"notes": ["The free electrons' plasma energy is 3.78 eV (3.7 across c and 4.0 along c). The mean ε₁ first rises through zero at 0.54 eV, but with an ε₂ of 62 that is too damped to count as a plasmon. The lowest zero that is sharp, or has little loss, is the plasmon at 22.58 eV.", "Up to 8 eV, the mean ε₂ of the transitions between bands has a local peak of 10 at 6.2 eV. It is already over 1 at 0.3 eV, the lowest energy that is looked at, so no onset is given. A clear window, in which it stays under 1 just above the plasmon, is looked for only where the plasmon lies under 5 eV.", "At 633 nm, depending on the polarisation, it reflects 61% across c and 62% along c, a contrast of 2 points by the unrounded values.", "The absorption of a small sphere of it in water has no strong, clear peak between 0.5 and 5 eV, but rises to 57 μm² per μm³ by 5 eV. The sphere's plasmon needs ε₁ near −3.5 and a small ε₂.", "From 5.36 eV to 5.88 eV, ε₁ is negative for one polarisation and positive for another, and that is the widest of several such stretches. But to count as hyperbolic it has to be larger in size than ε₂ in both, and no such range is 0.05 eV wide. Within that stretch it comes nearest at 5.72 eV, where ε is −2.0 + 8.0i across c and 1.5 + 11i along c."]}, "run_times": {"this_property": ["r²SCAN single point with independent-particle optics (7 atoms, 10×10×10 k-mesh, 69 empty bands, spin-polarised): 12 min on 16 vCPUs (AMD EPYC)."]}}